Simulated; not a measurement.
{"formula": "Mg7Bi3N2", "space_group": "Cmmm", "property": "relaxed structure and formation energy", "method": {"name": "r²SCAN+rVV10", "program": "dft", "known_error": "On layered crystals in our tests, it missed measured formation enthalpies by 0.08 eV per atom and volumes by 1.9% on average. Its competing phases and elements may have used any of our builds. Put on one zero, their energies agreed within 0.13 meV per atom in nine of ten, but about one magnetic run in fifty ended in another state."}, "notes": ["A learned potential took the relaxation's first steps, and DFT finished it. No distortion of lower symmetry was looked for, except any that an order of spins or orbitals brings, so the crystal may be unstable against one.", "The values with spin–orbit coupling rest on a further run, with no atom moved. All the others leave it out.", "The hull is built from a list of measured and predicted phases of these elements, in the same method. Most of those were relaxed by a learned potential and then loosely by DFT, which in a few left the potential's cell as it was.", "Without spin–orbit coupling, which lowers free atoms of Tl, Pb, Bi and Po, the cohesive energy is too high.", "The states at the Fermi level are averaged over about 0.1 eV.", "A label such as Mg1 counts that element's sites, in the structure's order.", "The formation energy is relative to hcp Mg, rhombohedral Bi and N₂ molecules.", "Our list of phases has no other structure of this formula, so none was compared."], "values": {"formation_energy_eV_per_atom": -0.516, "energy_above_hull_meV_per_atom": 82, "cohesive_energy_eV_per_atom": 3.01, "band_gap_eV": 0.0, "states_at_fermi_level_per_eV_per_atom": 0.31, "unenhanced_sommerfeld_coefficient_mJ_per_K2_per_mol_of_atoms": 0.72, "density_g_per_cm3": 5.89, "volume_Å3_per_atom": 19.39, "magnetic_order": "none", "formation_energy_with_spin_orbit_eV_per_atom": -0.513, "band_gap_with_spin_orbit_eV": 0.0, "states_at_fermi_level_with_spin_orbit_per_eV_per_atom": 0.23, "dimensions_of_bonding": 2, "is_polar": false, "nearest_neighbours_Å": {"Mg–N": 2.14, "Mg–Bi": 3.06}, "neighbours": {"Mg1": "2 N at 2.19 Å (180° apart) and 4 Bi at 3.06 Å", "Mg2": "1 N at 2.14 Å, 4 Mg (2 at 3.00 and 2 at 3.01 Å) and 4 Bi at 3.08 Å", "Mg3 and Mg4": "2 N at 2.16 Å (177 to 178° apart), 8 Mg at 3.00 to 3.11 Å and 4 Bi at 3.10 to 3.26 Å", "Bi1": "12 Mg (4 at 3.06, 4 at 3.10 and 4 at 3.11 Å) [cuboctahedron]", "Bi2": "8 Mg (4 at 3.08, 2 at 3.25 and 2 at 3.26 Å)", "N": "6 Mg (1 at 2.14, 4 at 2.16 and 1 at 2.19 Å) [NMg₆ octahedron]"}, "shortest_distances_of_other_pairs_Å": {"Bi–Bi": 3.79}, "lowest_mixture_of_other_formulas": [{"formula": "Mg3BiN", "space_group": "Pm-3m", "share_of_atoms": 0.833, "formation_energy_eV_per_atom": -0.666, "structure_is_by_analogy": true}, {"formula": "Mg3Bi2", "space_group": "P-3m1", "share_of_atoms": 0.139, "formation_energy_eV_per_atom": -0.31, "structure_is_from": "the Materials Project"}, {"formula": "Bi", "share_of_atoms": 0.028}], "energy_above_that_mixture_meV_per_atom": 82}, "structure": {"cell": {"a": 4.321, "b": 24.914, "c": 4.322}, "sites": [["Mg", "2a", 0, 0, 0], ["Mg", "4i", 0, 0.1736, 0], ["Mg", "4i", 0, 0.4107, 0], ["Mg", "4j", 0, 0.09, 0.5], ["Bi", "2c", 0.5, 0, 0.5], ["Bi", "4j", 0, 0.3126, 0.5], ["N", "4i", 0, 0.0877, 0]], "relaxed_in": "r²SCAN+rVV10", "before_relaxation": {"source": "a calculated one from the Alexandria database", "space_group": "Cmmm", "cell": {"a": 4.383, "b": 25.399, "c": 4.349}, "sites": [["Mg", "2a", 0, 0, 0], ["Mg", "4i", 0, 0.1725, 0], ["Mg", "4i", 0, 0.4111, 0], ["Mg", "4j", 0, 0.0897, 0.5], ["Bi", "2c", 0.5, 0, 0.5], ["Bi", "4j", 0, 0.3108, 0.5], ["N", "4i", 0, 0.0874, 0]]}}, "notes_on_the_results": {"notes": ["The strongest bonds, judged by their lengths, form layers, and the shortest contact between those is Bi–Bi at 3.79 Å.", "No moments survive from a start with parallel spins."]}, "run_times": {"relaxation_and_ground_state": ["The learned potential PET-MAD, first guess at the structure, which DFT may not use (12 atoms): 11 s on 4 vCPUs (Intel Xeon).", "r²SCAN+rVV10 single point, 2 runs (12 atoms): 9 s (160 k-points, light settings) and 11 s (42 k-points, spin-polarised) on 4 vCPUs (AMD EPYC).", "r²SCAN+rVV10 single point (12 atoms, 160 k-points, spin-polarised, light settings): 9 s on 16 vCPUs (AMD EPYC).", "r²SCAN+rVV10 relaxation, 2 runs (12 atoms): 11 s (144 k-points, 6 steps) and 17 s (480 k-points, 4 steps) on 16 vCPUs (AMD EPYC).", "r²SCAN+rVV10 single point with band energies (12 atoms, 243 k-points, bands at 177 k-points): 13 s on 16 vCPUs (AMD EPYC).", "r²SCAN+rVV10 single point with density of states (12 atoms, 100 k-points, 800-point k-mesh for the density of states): 12 s on 16 vCPUs (AMD EPYC).", "r²SCAN+rVV10+SOC single point with density of states (12 atoms, 100 k-points, 800-point k-mesh for the density of states): 30 s on 16 vCPUs (AMD EPYC).", "Together these used 27 vCPU-minutes."]}}